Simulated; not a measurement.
{"formula": "NaZr2(PO4)3", "space_group": "R-3c", "property": "elastic stiffness", "method": {"name": "r²SCAN, from the stresses under strains of about 1% with the atoms relaxed, at 0 K", "program": "dft", "known_error": "In our tests of r²SCAN on semiconductors and insulators without moments, the bulk modulus was typically 6% from the measured one (167 crystals), and the shear modulus 4%, mostly too high (57)."}, "notes": ["The constants are the independent ones, in Voigt's notation, with x along a and y in the plane of a and b.", "The first three moduli are a polycrystal's, as Hill's means of Reuss's and Voigt's bounds, and they give the sound speeds and the Debye temperature. The hydrostatic bulk modulus is a single crystal's, in the limit of zero pressure. The minimum conductivity is Cahill's estimate of what vibrations alone would carry in the same solid fully disordered, at high temperature, and isn't the crystal's.", "An elastically stable crystal can still have unstable vibrations.", "The remaining notes are on the crystal's structure and ground state.", "The gap in r²SCAN is typically 20 to 30% too narrow, by our tests."], "structure": {"cell": {"a": 8.857, "c": 22.667}, "sites": [["Na", "6b", 0, 0, 0], ["Zr", "12c", 0, 0, 0.1447], ["P", "18e", 0.2917, 0, 0.25], ["O", "36f", 0.0117, 0.1985, 0.1947], ["O", "36f", 0.0231, 0.1934, 0.9145]], "relaxed_in": "r²SCAN", "starting_structure": "a measured one from the Crystallography Open Database"}, "values": {"bulk_modulus_GPa": 94.4, "shear_modulus_GPa": 50.0, "young_modulus_GPa": 127, "poisson_ratio": 0.28, "elastically_stable": true, "elastic_constants_GPa": {"C11": 189, "C12": 85.9, "C13": 57.8, "C33": 111, "C44": 54.6, "C14": -9.1}, "density_g_per_cm3": 3.17, "hydrostatic_bulk_modulus_GPa": 89.7, "bulk_modulus_bounds_GPa": [89.7, 99.0], "shear_modulus_bounds_GPa": [48.7, 51.2], "universal_anisotropy_index": 0.37, "bulk_over_shear_modulus": 1.89, "young_moduli_along_x_y_z_GPa": [136, 136, 86.9], "linear_compressibilities_along_x_y_z_per_TPa": [2.24, 2.24, 6.66], "longitudinal_sound_speed_km_per_s": 7.12, "transverse_sound_speed_km_per_s": 3.97, "mean_sound_speed_km_per_s": 4.42, "debye_temperature_K": 542, "minimum_lattice_thermal_conductivity_W_per_m_K": 1.4}, "measured": ["Measured: density 3.2 g/cm³ (ceramic, X-ray density, XRD Rietveld refinement).", "Measured: density 3.21 g/cm³ (single crystal, directly measured density)."], "ground_state": {"method": "r²SCAN", "program": "dft", "energy_above_hull_meV_per_atom": 0, "magnetic_order": "none"}, "run_times": {"this_property": ["r²SCAN relaxation in a fixed cell for the elastic constants, 5 runs (36 atoms, 50 k-points): from 14 s (4 steps) to 33 s (6 steps) on 16 vCPUs (AMD EPYC), summing to 2.4 min."]}}